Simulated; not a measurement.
{"formula": "FrLiBeF4", "space_group": "P2_1/c", "property": "electric field gradients and quadrupole couplings", "method": {"name": "r²SCAN", "program": "dft", "known_error": "In our tests on 74 crystals, 83 quadrupole couplings of various elements lay typically 10% from the measured ones, and within 25% four times in five, though small ones can be far off."}, "notes": ["The gradients are for atoms at rest. Vzz is the tensor's principal value of largest size. A coupling is the size of eQVzz/h, for the isotope's tabulated quadrupole moment Q (Stone, IAEA, INDC(NDS)-0833, 2021). A site's number counts its element's sites in the structure's order.", "We haven't compared a gradient at Fr with measurement, so the known error doesn't cover it.", "The values leave out spin–orbit coupling.", "The remaining notes are on the crystal's structure and ground state.", "Nearly all the compounds of Fr from which the hull is built are copies of like elements' compounds, so a missing competing phase is likelier than usual.", "The gap of a halide in r²SCAN is typically 25 to 35% too narrow, by our tests."], "caution": "Some of these results are doubtful; see the notes after them.", "values": {"sites": {"Fr": {"Vzz_1e21_V_per_m2": 6.04, "asymmetry": 0.28}, "Li": {"Vzz_1e21_V_per_m2": 0.013, "asymmetry": 0.78, "Vzz_axis": "at 40° to its shortest bond (to F)", "isotope": "7Li", "quadrupole_coupling_size_MHz": 0.012, "highest_NQR_line_MHz": 0.007}, "Be": {"Vzz_1e21_V_per_m2": -0.013, "asymmetry": 0.9, "isotope": "9Be", "quadrupole_coupling_size_MHz": 0.016, "highest_NQR_line_MHz": 0.009}, "F1": {"Vzz_1e21_V_per_m2": 5.34, "asymmetry": 0.04}, "F2": {"Vzz_1e21_V_per_m2": 6.33, "asymmetry": 0.05}, "F3": {"Vzz_1e21_V_per_m2": 5.79, "asymmetry": 0.15}, "F4": {"Vzz_1e21_V_per_m2": 5.27, "asymmetry": 0.03}}}, "structure": {"cell": {"a": 5.429, "b": 8.771, "c": 10.843, "beta": 119.72}, "sites": [["Fr", "4e", 0.0271, 0.001, 0.2752], ["Li", "4e", 0.3369, 0.6848, 0.5813], ["Be", "4e", 0.3275, 0.2001, 0.0828], ["F", "4e", 0.0218, 0.2406, 0.4831], ["F", "4e", 0.3314, 0.0239, 0.0809], ["F", "4e", 0.4267, 0.2447, 0.736], ["F", "4e", 0.472, 0.7368, 0.9688]], "relaxed_in": "r²SCAN", "starting_structure": "a guess, made by putting other elements into another crystal's structure, with its cell estimated from like compounds, by learned potentials and a fit to DFT's volumes"}, "ground_state": {"method": "r²SCAN", "program": "dft", "energy_above_hull_meV_per_atom": 0, "magnetic_order": "none"}, "notes_on_the_results": {"notes": ["Where the asymmetry is near 1, Vzz's sign and axis say little."]}, "run_times": {"this_property": ["r²SCAN single point with electric field gradients (28 atoms, 90 k-points): 33 s on 16 vCPUs (Intel Xeon)."]}}